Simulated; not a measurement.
{"formula": "HgIn4As4Se", "space_group": "R3m", "property": "surface energy and work function", "of": {"face": "(0 0 0 1)", "terminations": ["half a plane of Hg, with As at 2.56 Å beneath it as cut", "half a plane of Hg, with Se at 1.11 Å beneath it as cut"]}, "method": {"name": "r²SCAN+rVV10 on a slab", "program": "dft", "known_error": "In our r²SCAN tests, work functions were 0.2 eV too low on average and up to 0.7 (37 faces of 16 crystals), and five elements' mean surface energies within 21% of measurement; compounds' are untested."}, "notes": ["The surface stress is rough: in our test on one face of a metal, it went from 0.8 to 1.9 N/m with the mesh and the thickness.", "The cut leaves half of one plane on each side, and a face that ends in a whole plane can have very different values.", "The cut breaks 9.3 Hg–Se (2.72 Å) and 3.1 Hg–As (2.56 Å) bonds per nm², for the two new faces together.", "The slab's two sides differ, so its energy and stress are their means, and any pair of numbers is in the order of the terminations.", "The slab is bare and stoichiometric. A learned potential (PET-OMat) chose its cut and starting positions, from which r²SCAN+rVV10 relaxed it, with its middle held. A reconstruction may have been missed, and no other thickness was tried.", "The values leave out spin–orbit coupling."], "caution": "Some of these results are doubtful; see the notes after them.", "values": {"mean_surface_energy_J_per_m2": 0.77, "work_function_eV": [4.6, 5.46], "mean_tensile_surface_stress_averaged_over_directions_N_per_m": 0.6, "outer_atoms_move_out_from_slab_middle_A": [{"Hg": -0.94}, {"Hg": -1.0}]}, "structure": {"cell": {"a": 4.304, "c": 52.931}, "sites": [["Hg", "3a", 0, 0, 0], ["In", "3a", 0, 0, 0.1972], ["In", "3a", 0, 0, 0.3978], ["In", "3a", 0, 0, 0.5965], ["In", "3a", 0, 0, 0.7975], ["As", "3a", 0, 0, 0.0483], ["As", "3a", 0, 0, 0.2471], ["As", "3a", 0, 0, 0.4477], ["As", "3a", 0, 0, 0.8474], ["Se", "3a", 0, 0, 0.6458]], "relaxed_in": "r²SCAN+rVV10", "starting_structure": "a calculated one, made by putting other elements into a structure from the Materials Project or the Crystallography Open Database and relaxing it with the learned potential PET-OMat", "slab": {"atoms": 20, "thickness_A": 17.6, "surface_cell": {"a": 4.3, "b": 7.46, "gamma": 90.0}}}, "ground_state": {"method": "r²SCAN+rVV10", "program": "dft", "energy_above_hull_meV_per_atom": 10, "magnetic_order": "none"}, "notes_on_the_results": {"notes": ["Relaxing moves Hg atoms by up to 2.5 Å, so the values are of a face that has rearranged, and may no longer end as it was cut.", "Another cut of this face gives 0.95 J/m², as the mean of its two sides.", "The remaining notes are on the crystal's structure and ground state.", "The ground state's bands, in r²SCAN+rVV10, touch or overlap only slightly, and that functional can close a real gap."]}, "run_times": {"this_property": ["The learned potential PET-OMat, first guess at the structure, which DFT may not use (10 atoms): 6 s on 4 vCPUs (AMD EPYC).", "The learned potential PET-OMat, screening and relaxations of candidate slabs, 3 runs (at most 112 atoms): from 41 s (1 face) to 3.8 min (14 faces) on 16 vCPUs (Intel Xeon), summing to 5.6 min.", "r²SCAN+rVV10 relaxation in a fixed cell, 6 runs (cell with vacuum): from 2.6 min (20 atoms, 45 k-points, 13 steps) to 17 min (60 atoms, 15 k-points, 18 steps) on 16 vCPUs (AMD EPYC), summing to 51 min.", "r²SCAN+rVV10 single point, 9 runs: from 67 s (20 atoms, 104 k-points, cell with vacuum) to 5.0 min (60 atoms, 28 k-points, cell with vacuum) on 16 vCPUs (AMD EPYC), summing to 27 min.", "r²SCAN+rVV10 single point with band energies, 4 runs (bands at 17 k-points, cell with vacuum): from 4.8 min (50 atoms, 32 k-points) to 8.9 min (60 atoms, 28 k-points) on 16 vCPUs (AMD EPYC), summing to 28 min.", "Together these used 30 vCPU-hours.", "These runs were for 6 cuts of its faces together."]}}